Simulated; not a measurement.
{"formula": "C5H7N3OS2", "space_group": "P-1", "property": "band gap", "method": {"name": "HSE06, without phonons or spin–orbit coupling, but for the values that name the coupling", "program": "dft", "known_error": ""}, "notes": ["Coordinates of k are in the reciprocal axes of the conventional cell."], "values": {"band_gap_eV": 3.74, "gap_type": "indirect", "valence_top_at": "zone-boundary point k = (0.5, 0, −0.5)", "conduction_bottom_at": "zone-boundary point k = (0.5, −0.5, 0)", "least_direct_gap_eV": 3.86, "least_direct_gap_at": "zone-boundary point k = (0.5, 0, 0)", "band_gap_with_spin_orbit_eV": 3.74}, "structure": {"cell": {"a": 4.999, "b": 7.795, "c": 9.741, "alpha": 89.07, "beta": 93.09, "gamma": 104.25}, "sites": [["C", "2i", 0.0688, 0.3295, 0.1286], ["C", "2i", 0.1313, 0.8324, 0.1141], ["C", "2i", 0.1553, 0.6681, 0.663], ["C", "2i", 0.2986, 0.2051, 0.5897], ["C", "2i", 0.4357, 0.1987, 0.4577], ["H", "2i", 0.0809, 0.8586, 0.2176], ["H", "2i", 0.0776, 0.1477, 0.574], ["H", "2i", 0.1982, 0.9591, 0.0612], ["H", "2i", 0.2365, 0.5947, 0.4708], ["H", "2i", 0.2924, 0.7599, 0.1193], ["H", "2i", 0.3408, 0.3389, 0.6311], ["H", "2i", 0.3812, 0.1232, 0.6649], ["O", "2i", 0.3402, 0.0923, 0.3655], ["N", "2i", 0.0882, 0.4438, 0.3364], ["N", "2i", 0.2176, 0.4423, 0.217], ["N", "2i", 0.3155, 0.6812, 0.5523], ["S", "2i", 0.1815, 0.3022, 0.9669], ["S", "2i", 0.2494, 0.7885, 0.8127]], "relaxed_in": "r²SCAN+rVV10", "starting_structure": "a measured one from the Crystallography Open Database"}, "ground_state": {"method": "r²SCAN+rVV10", "program": "dft", "energy_above_hull_meV_per_atom": 212, "band_gap_eV": 2.93, "magnetic_order": "none"}, "notes_on_the_results": {"notes": ["Spin–orbit coupling doesn't change the gap in r²SCAN on this structure, and so is taken not to change HSE06's.", "The remaining notes are on the crystal's structure and ground state.", "Its volume ends 7% smaller than in the measured structure from which it began. The calculation leaves out thermal and zero-point expansion."]}, "run_times": {"this_property": ["HSE06 single point with band energies (36 atoms, 30 k-points, bands at 6 k-points): 19 s on 16 vCPUs (AMD EPYC).", "r²SCAN single point, 2 runs (36 atoms): 6 s (30 k-points) and 8 s (112 k-points) on 16 vCPUs.", "r²SCAN single point with band energies, 3 runs (36 atoms, 30 k-points): from 5 s (bands at 15 k-points) to 11 s (bands at 132 k-points) on 16 vCPUs, summing to 26 s.", "r²SCAN+SOC single point with band energies (36 atoms, 30 k-points, with a search for the band edges over many further k-points): 14 s on 16 vCPUs (AMD EPYC).", "Together these used 19 vCPU-minutes.", "Of these, the runs added for a study of the band edges with spin–orbit coupling (methods run: r²SCAN, r²SCAN+SOC) used 14 vCPU-minutes.", "A calculation may also rest on runs that weren't added for it."]}}